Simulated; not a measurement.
{"formula": "La2Ti2SiO9", "space_group": "C2/m", "property": "relaxed structure and formation energy", "method": {"name": "r²SCAN", "program": "dft", "known_error": "On oxides and halides in our tests, it missed measured formation enthalpies by 0.07 eV per atom and volumes by 1% on average. Its competing phases and elements may have used any of our builds. Put on one zero, their energies agreed within 0.13 meV per atom in nine of ten, but about one magnetic run in fifty ended in another state."}, "notes": ["A learned potential took the relaxation's first steps, and DFT finished it. No distortion of lower symmetry was looked for, except any that an order of spins or orbitals brings, so the crystal may be unstable against one.", "The hull is built from a list of measured and predicted phases of these elements, in the same method. Most of those were relaxed by a learned potential and then loosely by DFT, which in a few left the potential's cell as it was.", "In our tests the cohesive energies of 22 transition metals missed by 0.4 eV per atom on average, and a compound carries its elements' errors in proportion.", "A label such as La1 counts that element's sites, in the structure's order.", "Our list of phases has no other structure of this formula, so none was compared.", "In a wide-gap oxide of Ti, V, Nb, Ta, Mo or W, the gap in r²SCAN is typically 0 to 15% below the measured edge of absorption, by our tests."], "values": {"formation_energy_eV_per_atom": -3.524, "energy_above_hull_meV_per_atom": 0, "cohesive_energy_eV_per_atom": 6.91, "band_gap_eV": 3.1, "gap_is_direct": false, "least_direct_gap_eV": 3.11, "density_g_per_cm3": 5.18, "volume_Å3_per_atom": 12.48, "magnetic_order": "none", "dimensions_of_bonding": 3, "is_polar": false, "nearest_neighbours_Å": {"Si–O": 1.59, "Ti–O": 1.88, "La–O": 2.27}, "neighbours": {"La1": "10 O at 2.27 to 2.98 Å", "La2": "8 O at 2.39 to 2.98 Å [2 more O at 3.36 Å]", "Ti1": "6 O (2 at 1.88, 2 at 1.96 and 2 at 1.99 Å) [TiO₆ octahedron, angles 84 to 96°]", "Ti2": "6 O (3 at 1.88, 2 at 2.02 and 1 at 2.28 Å) [TiO₆ octahedron, uneven bonds, angles 76 to 101°]", "Si": "4 O (1 at 1.59, 1 at 1.61 and 2 at 1.65 Å) [SiO₄ tetrahedron, angles 106 to 116°]", "O1": "2 Ti at 2.02 Å (102° apart) and 2 La at 2.47 Å", "O2": "2 Ti at 1.88 Å (95° apart) and 2 La at 2.72 and 2.98 Å", "O3": "1 Si at 1.59 Å and 1 La at 2.27 Å", "O4": "1 Si at 1.61 Å, 1 Ti at 2.28 Å and 3 La (1 at 2.53 and 2 at 2.98 Å)", "O5": "3 Ti (1 at 1.88 and 2 at 1.99 Å)", "O6": "1 Si at 1.65 Å, 1 Ti at 1.96 Å (Si–O–Ti 123°) and 2 La at 2.68 and 2.80 Å", "O7": "1 Ti at 1.88 Å and 3 La (1 at 2.39, 1 at 2.60 and 1 at 2.62 Å)"}, "shortest_distances_of_other_pairs_Å": {"Ti–Ti": 2.77, "Ti–Si": 3.18, "La–Ti": 3.35, "La–Si": 3.52, "La–La": 3.76}, "lowest_mixture_of_other_formulas": [{"formula": "La2Ti4O11", "space_group": "C2/c", "share_of_atoms": 0.607, "formation_energy_eV_per_atom": -3.536, "structure_is_by_analogy": true}, {"formula": "La2Si2O7", "space_group": "P-1", "share_of_atoms": 0.393, "formation_energy_eV_per_atom": -3.49, "structure_is_from": "the Materials Project"}], "energy_above_that_mixture_meV_per_atom": -6}, "measured": ["Measured at an unlisted temperature: a = 17.029 Å, b = 5.741 Å, c = 7.631 Å and β = 111.22° (Benbertal et al., Materials Research Bulletin, 1994; COD 1008953). The relaxed volume is 0.5% larger. In the measured cell, the relaxed fractional coordinates put every atom within 0.03 Å of its measured place.", "Measured: volume 12.42 Å³/atom (diffraction)."], "structure": {"cell": {"a": 17.025, "b": 5.744, "c": 7.66, "beta": 111.09}, "sites": [["La", "4i", 0.1057, 0, 0.6947], ["La", "4i", 0.2114, 0, 0.3042], ["Ti", "4g", 0, 0.2412, 0], ["Ti", "4i", 0.4187, 0, 0.5523], ["Si", "4i", 0.3382, 0, 0.0208], ["O", "4h", 0, 0.2783, 0.5], ["O", "4i", 0.0242, 0, 0.1779], ["O", "4i", 0.2451, 0, 0.8695], ["O", "4i", 0.3463, 0, 0.2368], ["O", "4i", 0.4726, 0, 0.814], ["O", "8j", 0.1169, 0.2576, 0.0126], ["O", "8j", 0.1605, 0.2604, 0.4819]], "relaxed_in": "r²SCAN", "before_relaxation": {"source": "a measured one from the Crystallography Open Database", "space_group": "C2/m", "cell": {"a": 17.029, "b": 5.741, "c": 7.631, "beta": 111.22}, "sites": [["La", "4i", 0.1055, 0, 0.6954], ["La", "4i", 0.2108, 0, 0.3016], ["Ti", "4g", 0, 0.2419, 0], ["Ti", "4i", 0.418, 0, 0.5494], ["Si", "4i", 0.3388, 0, 0.0201], ["O", "4h", 0, 0.2792, 0.5], ["O", "4i", 0.025, 0, 0.1791], ["O", "4i", 0.2455, 0, 0.868], ["O", "4i", 0.3463, 0, 0.2366], ["O", "4i", 0.4728, 0, 0.8149], ["O", "8j", 0.1168, 0.2553, 0.0119], ["O", "8j", 0.1603, 0.2612, 0.4821]]}}, "notes_on_the_results": {"notes": ["Through its 10 O, La1 shares faces with 2 Ti, edges with 5 La, 2 Ti and 2 Si, and corners with 3 La, 2 Ti and 1 Si. Through its 8 O, La2 shares a face with 1 Ti, edges with 6 La and 2 Ti, and corners with 1 La, 2 Ti and 3 Si. Through its 6 O, Ti1 shares edges with 4 La and 2 Ti, and corners with 2 Ti (Ti–O–Ti 131°) and 2 Si. Through its 6 O, Ti2 shares faces with 3 La, an edge with 1 Ti, and corners with 4 La, 2 Ti (Ti–O–Ti 131°) and 1 Si. Through its 4 O, Si shares edges with 2 La, and corners with 4 La and 3 Ti.", "The formation energy is relative to double hcp La, ω-Ti (lower in r²SCAN than its usual form), diamond Si and O₂ molecules.", "The relaxed crystal is itself among the listed phases, one from the Materials Project, and the Materials Project or the COD lists a sample in its space group.", "No moments survive from a start with parallel spins.", "The band gap is indirect, from the zone-boundary point k = (1, 0, 0) to a point near k = (0.25, 0, −0.25). The least direct gap lies at the zone-boundary point k = (1, 0, 0). Here k is in the reciprocal axes of the conventional cell."]}, "run_times": {"relaxation_and_ground_state": ["r²SCAN single point, 2 runs (28 atoms): 8 s (36 k-points, spin-polarised) and 13 s (120 k-points) on 16 vCPUs (AMD EPYC).", "r²SCAN relaxation (28 atoms, 36 k-points, 6 steps): 11 s on 16 vCPUs (AMD EPYC).", "r²SCAN single point with band energies, 2 runs (28 atoms, 36 k-points): 14 s (bands at 67 k-points) and 18 s (bands at 20 k-points) on 16 vCPUs.", "Together these used 17 vCPU-minutes."]}}